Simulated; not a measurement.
{"formula": "La2AgIn3", "space_group": "P3m1", "property": "optical response and colour of a metal", "method": {"name": "r²SCAN", "program": "dft", "known_error": "In our tests on 21 metals, its reflectance near 633 nm missed the measured one by 4 percentage points in the median, but by 19 to 28 in copper, TiN and AuAl₂, and in an earlier test by 38 in VN."}, "notes": ["The spectrum is that of independent particles, without local fields or spin–orbit coupling. The free electrons' damping isn't calculated, but taken as 0.1 eV. The transitions between bands are smeared by 0.1 eV, and their lifetimes, which would smooth peaks and dips, are left out.", "A reflectance is a flat surface's at normal incidence, and the colour is that of its mirror reflection in daylight. They and ε are means over polarisations. The film is free-standing and has that mean ε, and the sunlight is AM1.5G. The sphere is far smaller than the wavelength, and a value for a range is a mean over photon energy.", "r²SCAN misplaces the f levels of La, so the transitions from or to them are unreliable."], "caution": "Some of these results are doubtful; see the notes after them.", "values": {"unscreened_plasma_energy_of_free_electrons_eV": null, "polarisation_of_plasmon_and_onset": "none, as they are those of the mean ε", "lowest_plasmon_eV": null, "interband_onset_eV": null, "reflectance_percent": {"450 nm": 52, "550 nm": 61, "633 nm": 57, "650 nm": 57}, "permittivity_at_633_nm": {"ε1": 1.9, "ε2": 27}, "interband_ε2": {"0.5 eV": 13, "0.75 eV": 28, "1 eV": 39, "1.25 eV": 30, "1.5 eV": 27, "2 eV": 26, "3 eV": 11, "5 eV": 7.7}, "colour_CIELAB": {"L*": 82, "a*": -6, "b*": 7, "C*": 9}, "sunlight_absorbed_by_an_opaque_piece_percent": 44, "daylight_through_a_10_nm_film_percent": 18, "width_of_hyperbolic_range_eV": 0.0, "absorption_of_a_small_sphere_in_water_um2_per_um3": {"400 to 700 nm": 16, "700 to 1350 nm": 3.5}, "mean_interband_ε2_from_800_to_2500_nm": 29}, "structure": {"cell": {"a": 4.916, "c": 7.986}, "sites": [["La", "1a", 0, 0, 0], ["La", "1a", 0, 0, 0.4683], ["Ag", "1b", "1/3", "2/3", 0.1972], ["In", "1b", "1/3", "2/3", 0.7862], ["In", "1c", "2/3", "1/3", 0.2569], ["In", "1c", "2/3", "1/3", 0.6806]], "relaxed_in": "r²SCAN", "starting_structure": "a calculated one, made by putting other elements into a structure from the Materials Project or the Crystallography Open Database and relaxing it with the learned potential PET-OMat"}, "ground_state": {"method": "r²SCAN", "program": "dft", "energy_above_hull_meV_per_atom": 0, "magnetic_order": "none"}, "notes_on_the_results": {"notes": ["In this method it is a semimetal, whose few free carriers depend on how the Fermi level is smeared. Their plasma energy comes out about 1.3 eV (1.5 across c and 0.9 along c), which is too rough to count as a value, and the plasmon gets none either.", "Up to 8 eV, the mean ε₂ of the transitions between bands has local peaks of 40 at 1.0 eV and 34 at 1.7 eV. It is already over 1 at 0.3 eV, the lowest energy that is looked at, so no onset is given.", "At 633 nm, by axis, ε is 3.9 + 26i across c and −2.2 + 28i along c. Depending on the polarisation, it reflects 56% across c and 60% along c, a contrast of 5 points by the unrounded values.", "The absorption of a small sphere of it in water has no strong, clear peak between 0.5 and 5 eV, but rises to 66 μm² per μm³ by 5 eV. The sphere's plasmon needs ε₁ near −3.5 and a small ε₂.", "From 1.66 eV to 2.17 eV, ε₁ is negative for one polarisation and positive for another, and that is the widest of several such stretches. But to count as hyperbolic it has to be larger in size than ε₂ in both, and no such range is 0.05 eV wide. Within that stretch it comes nearest at 2.02 eV, where ε is 4.1 + 26i across c and −4.4 + 27i along c."]}, "run_times": {"this_property": ["r²SCAN single point with independent-particle optics (6 atoms, 450 k-points, 111 bands, k·p interpolation between the k-points): 83 s on 4 vCPUs (AMD EPYC)."]}}